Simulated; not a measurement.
{"formula": "EuCu2", "space_group": "Imma", "property": "optical response and colour of a metal", "method": {"name": "r²SCAN", "program": "dft", "known_error": "In our tests on 21 metals, its reflectance near 633 nm missed the measured one by 4 percentage points in the median, but by 19 to 28 in copper, TiN and AuAl₂, and in an earlier test by 38 in VN."}, "notes": ["The spectrum is that of independent particles, without local fields or spin–orbit coupling. The free electrons' damping isn't calculated, but taken as 0.1 eV. The transitions between bands are smeared by 0.1 eV, and their lifetimes, which would smooth peaks and dips, are left out.", "A reflectance is a flat surface's at normal incidence, and the colour is that of its mirror reflection in daylight. They and ε are means over polarisations. The film is free-standing and has that mean ε, and the sunlight is AM1.5G. The sphere is far smaller than the wavelength, and a value for a range is a mean over photon energy.", "r²SCAN puts the filled d bands of Cu too high, so any transitions from them begin too low, in a true metal by some tenths of an eV. These are the figures of the magnetic order that is given, and can change much with that order. The plasma energy and colour can be far off if the moments are false. r²SCAN misplaces the f levels of Eu, so the transitions from or to them are unreliable.", "The lowest plasmon is taken as the first energy at which ε₁ rises through zero with an ε₂ under 2, or under 5 if that zero is sharp. The strongest peak of energy loss can lie far higher. Over 8 eV ε₁ often grazes zero, so the plasmon can be many eV wide, and another zero could have counted. Its energy hasn't been tested against measurement.", "The remaining notes are on the crystal's structure and ground state.", "r²SCAN puts Eu's filled 4f levels too high, which narrows the gap of a compound of divalent Eu or closes it, and its volume can be 5% too small.", "r²SCAN can choose the wrong magnetic order in a metal."], "structure": {"cell": {"a": 4.38, "b": 7.109, "c": 7.352}, "sites": [["Eu", "4e", 0, 0.25, 0.0485], ["Cu", "8h", 0, 0.0634, 0.6634]], "relaxed_in": "r²SCAN", "starting_structure": "a calculated one from the Materials Project"}, "values": {"unscreened_plasma_energy_of_free_electrons_eV": 3.68, "least_unscreened_plasma_energy_over_polarisations_eV": 3.41, "polarisation_of_plasmon_and_onset": "along a", "lowest_plasmon_eV": 11.68, "interband_onset_eV": null, "reflectance_percent": {"450 nm": 51, "550 nm": 59, "633 nm": 61, "650 nm": 61}, "permittivity_at_633_nm": {"ε1": -7.3, "ε2": 17}, "interband_ε2": {"0.5 eV": 64, "0.75 eV": 52, "1 eV": 35, "1.25 eV": 28, "1.5 eV": 23, "2 eV": 16, "3 eV": 9.1, "5 eV": 4.6}, "plasmonic_quality_−ε1/ε2_at_633_nm": 0.42, "colour_CIELAB": {"L*": 81, "a*": -1, "b*": 7, "C*": 7}, "sunlight_absorbed_by_an_opaque_piece_percent": 39, "daylight_through_a_10_nm_film_percent": 30, "width_of_hyperbolic_range_eV": 0.0, "absorption_of_a_small_sphere_in_water_um2_per_um3": {"400 to 700 nm": 22, "700 to 1350 nm": 5.4}, "mean_interband_ε2_from_800_to_2500_nm": 39}, "ground_state": {"method": "r²SCAN", "program": "dft", "energy_above_hull_meV_per_atom": 2, "magnetic_order": "ferromagnetic"}, "notes_on_the_results": {"notes": ["The free electrons' plasma energy is 3.68 eV (4.1 along a, 3.4 along b and 3.5 along c). The plasmon is given for light polarised along a, where the crystal conducts best. That polarisation's ε₁ first rises through zero at 7.37 eV, but with an ε₂ of 2.3 that is too damped to count as a plasmon. With such a loss a zero counts only if its width is under a fifth of its energy, and this one's width is 4.26 eV. The lowest zero that is sharp, or has little loss, is the plasmon at 11.68 eV.", "For light polarised along a, the ε₂ of the transitions between bands is already over 1 at 0.3 eV, the lowest energy that is looked at, so no onset is given. A clear window, in which it stays under 1 just above the plasmon, is looked for only where the plasmon lies under 5 eV.", "At 633 nm, by axis, ε is −9.7 + 15i along a, −1.9 + 17i along b and −10 + 19i along c. Depending on the polarisation, it reflects 65% along a, 53% along b and 65% along c, a contrast of 12 points.", "The absorption of a small sphere of it in water has no strong, clear peak between 0.5 and 5 eV, but rises to 110 μm² per μm³ by 5 eV. The sphere's plasmon needs ε₁ near −3.5 and a small ε₂.", "From 7.37 eV to 8 eV, the highest that is looked at, ε₁ is negative for one polarisation and positive for another. But to count as hyperbolic it has to be larger in size than ε₂ in both, and no such range is 0.05 eV wide. Within that stretch it comes nearest at 7.60 eV, where ε is 0.20 + 2.4i along a, −0.37 + 2.4i along b and −0.52 + 2.2i along c."]}, "run_times": {"this_property": ["r²SCAN single point with independent-particle optics (6 atoms, 768 k-points, 58 empty bands, spin-polarised): 79 min on 4 vCPUs (AMD EPYC)."]}}